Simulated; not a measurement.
{"formula": "Sc4Ru2RhIn", "space_group": "R-3m", "property": "relaxed structure and formation energy", "method": {"name": "r²SCAN", "program": "dft", "known_error": "On alloys and other crystals with few anions or none in our tests, it missed measured formation enthalpies by 0.05 eV per atom and volumes by 1.5% on average. Its competing phases and elements may have used any of our builds. Put on one zero, their energies agreed within 0.13 meV per atom in nine of ten, but about one magnetic run in fifty ended in another state."}, "notes": ["A learned potential took the relaxation's first steps, and DFT finished it. No distortion of lower symmetry was looked for, except any that an order of spins or orbitals brings, so the crystal may be unstable against one.", "The hull is built from a list of measured and predicted phases of these elements, in the same method. Most of those were relaxed by a learned potential and then loosely by DFT, which in a few left the potential's cell as it was.", "In our tests the cohesive energies of 22 transition metals missed by 0.4 eV per atom on average, and a compound carries its elements' errors in proportion.", "The states at the Fermi level are averaged over about 0.1 eV.", "A label such as Sc1 counts that element's sites, in the structure's order.", "The formation energy is relative to hcp Sc (ferromagnetic in r²SCAN, unlike the real metal; the moments lower that metal by about 40 meV per Sc atom), hcp Ru, fcc Rh and tetragonal In.", "Our list of phases has no other structure of this formula, so none was compared."], "structure": {"cell": {"a": 4.623, "c": 22.9}, "sites": [["Sc", "6c", 0, 0, 0.1175], ["Sc", "6c", 0, 0, 0.3703], ["Ru", "6c", 0, 0, 0.2492], ["Rh", "3a", 0, 0, 0], ["In", "3b", 0, 0, 0.5]], "relaxed_in": "r²SCAN", "before_relaxation": {"source": "a calculated one from the Alexandria database", "space_group": "R-3m", "cell": {"a": 4.647, "c": 22.975}, "sites": [["Sc", "6c", 0, 0, 0.1177], ["Sc", "6c", 0, 0, 0.3704], ["Ru", "6c", 0, 0, 0.249], ["Rh", "3a", 0, 0, 0], ["In", "3b", 0, 0, 0.5]]}}, "values": {"formation_energy_eV_per_atom": -0.694, "energy_above_hull_meV_per_atom": 64, "cohesive_energy_eV_per_atom": 5.26, "band_gap_eV": 0.0, "states_at_fermi_level_per_eV_per_atom": 0.61, "unenhanced_sommerfeld_coefficient_mJ_per_K2_per_mol_of_atoms": 1.43, "density_g_per_cm3": 7.05, "volume_Å3_per_atom": 17.66, "magnetic_order": "none", "dimensions_of_bonding": 3, "is_polar": false, "nearest_neighbours_Å": {"Sc–Rh": 2.69, "Sc–Ru": 2.77, "Sc–In": 2.9}, "neighbours": {"Sc1": "1 Rh at 2.69 Å, 4 Ru (3 at 2.78 and 1 at 3.02 Å), 3 In at 2.90 Å and 6 Sc (3 at 3.24 and 3 at 3.49 Å)", "Sc2": "4 Ru (1 at 2.77 and 3 at 2.88 Å), 3 Rh at 2.80 Å, 1 In at 2.97 Å and 6 Sc (3 at 3.16 and 3 at 3.24 Å)", "Ru": "8 Sc at 2.77 to 3.02 Å and 3 In at 3.27 Å", "Rh": "8 Sc (2 at 2.69 and 6 at 2.80 Å) [cube]", "In": "8 Sc (6 at 2.90 and 2 at 2.97 Å) and 6 Ru at 3.27 Å"}, "shortest_distances_of_other_pairs_Å": {"Ru–Rh": 3.29}, "lowest_mixture_of_other_formulas": [{"formula": "Sc3Ru2In", "space_group": "P4/mmm", "share_of_atoms": 0.5, "formation_energy_eV_per_atom": -0.643, "structure_is_from": "OQMD"}, {"formula": "Sc4RuRh3", "space_group": "I4/mmm", "share_of_atoms": 0.333, "formation_energy_eV_per_atom": -0.98, "structure_is_by_analogy": true}, {"formula": "Sc2RuIn", "space_group": "P4/mmm", "share_of_atoms": 0.167, "formation_energy_eV_per_atom": -0.655}], "energy_above_that_mixture_meV_per_atom": 64}, "notes_on_the_results": {"notes": ["No lower state came from starting with parallel or opposed spins."]}, "run_times": {"relaxation_and_ground_state": ["The learned potential PET-MAD, first guess at the structure, which DFT may not use (8 atoms): 13 s on 4 vCPUs (Intel Xeon).", "r²SCAN single point, 9 runs: from 11 s (8 atoms, 64 k-points, spin-polarised) to 30 s (16 atoms, 128 k-points, spin-polarised, light settings) on 4 vCPUs (AMD EPYC), summing to 2.7 min.", "r²SCAN single point, 2 runs (16 atoms, 128 k-points, spin-polarised, light settings): 16 to 17 s each on 16 vCPUs (AMD EPYC).", "r²SCAN relaxation (8 atoms, 256 k-points, 5 steps): 20 s on 4 vCPUs (AMD EPYC).", "r²SCAN single point with band energies (8 atoms, 392 k-points, bands at 154 k-points): 11 s on 16 vCPUs (AMD EPYC).", "Together these used 25 vCPU-minutes."]}}